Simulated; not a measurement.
{"formula": "C16H12CdN6S4", "space_group": "P2_1/c", "property": "effective masses", "method": {"name": "r²SCAN+rVV10 without spin–orbit coupling or phonons, as the bare bands' conductivity masses, averaged over each edge's carriers at 300 K", "program": "The DFT code and BoltzTraP2 26.3.1"}, "notes": ["A carrier's mass is the harmonic mean over directions.", "The distance to the next band is the least at one k-point, among the states within 0.1 eV of the edge.", "A density-of-states mass gives the effective density of states at 300 K, and can lie under the conductivity mass where a band isn't parabolic.", "Values are capped at 50 mₑ. A heavier mass is only rough, and the interpolation's noise can make it far too light.", "Coordinates of k are in the reciprocal axes of the conventional cell.", "The remaining notes are on the crystal's structure and ground state.", "The gap in r²SCAN+rVV10 is typically 20 to 30% too narrow, by our tests."], "caution": "Some of these results are doubtful; see the notes after them.", "structure": {"cell": {"a": 5.861, "b": 11.292, "c": 14.74, "beta": 98.6}, "sites": [["Cd", "2a", 0, 0, 0], ["C", "4e", 0.046, 0.023, 0.5408], ["C", "4e", 0.0524, 0.6528, 0.6954], ["C", "4e", 0.2586, 0.5169, 0.0955], ["C", "4e", 0.3228, 0.0334, 0.6824], ["C", "4e", 0.4018, 0.6049, 0.0671], ["C", "4e", 0.4044, 0.14, 0.3749], ["C", "4e", 0.4911, 0.6421, 0.464], ["C", "4e", 0.4845, 0.0061, 0.2612], ["N", "4e", -0.0111, 0.5754, 0.6441], ["N", "4e", 0.3187, 0.6147, 0.4895], ["N", "4e", 0.3532, 0.0905, 0.2913], ["H", "4e", 0.0408, 0.5945, 0.9286], ["H", "4e", 0.2192, 0.1027, 0.706], ["H", "4e", 0.2098, 0.1209, 0.2491], ["H", "4e", 0.3635, 0.6474, 0.0009], ["H", "4e", 0.2869, 0.2072, 0.3925], ["H", "4e", 0.4301, 0.5262, 0.6924], ["S", "4e", 0.1379, 0.7544, 0.771], ["S", "4e", 0.2706, 0.1867, 0.0703]], "relaxed_in": "r²SCAN+rVV10", "starting_structure": "a measured one from the Crystallography Open Database"}, "values": {"electron_mass_mₑ": 8.9, "electron_masses_by_direction_mₑ": {"along a": 3.0, "normal to the ab plane": "over 50", "along b": "over 50"}, "electron_density_of_states_mass_mₑ": 8.7, "effective_density_of_conduction_states_at_300_K_per_cm3": 6.5e+20, "conduction_bottom_at": "zone-boundary point k = (0.5, 0, 0)", "distance_to_the_next_conduction_band_eV": 0.0, "hole_mass_mₑ": 2.6, "hole_masses_by_direction_mₑ": {"at 2° from a": 2.0, "at 2° from the normal to the ab plane": 2.8, "along b": 3.6}, "hole_density_of_states_mass_mₑ": 2.3, "effective_density_of_valence_states_at_300_K_per_cm3": 8.6e+19, "valence_top_at": "zone-boundary point k = (0.5, 0, 0)", "distance_to_the_next_valence_band_eV": 0.0}, "ground_state": {"method": "r²SCAN+rVV10", "program": "dft", "energy_above_hull_meV_per_atom": 239, "magnetic_order": "none"}, "notes_on_the_results": {"notes": ["Electrons, whose edge lies at the zone-boundary point k = (0.5, 0, 0): 3.02 mₑ along a, 230 normal to the ab plane and 250 along b, with a harmonic mean of 8.85. Their density-of-states mass, with all bands and valleys, is 8.71 mₑ. At the edge's own wavevector, the next band lies 0.02 eV higher. Among the states within 0.1 eV of the edge, that vertical distance falls to zero.", "The remaining notes are on the crystal's structure and ground state.", "Its volume ends 6% smaller than in the measured structure from which it began. The calculation leaves out thermal and zero-point expansion."], "on_the_method": {"known_error": "We have no test on bands as narrow as its electrons', whose masses depend strongly on the functional, and whose real carriers often hop as small polarons, while in our tests the holes' masses of nine semiconductors were 13% off HSE06's."}}, "run_times": {"this_property": ["r²SCAN+rVV10 single point with band energies, 6 runs (78 atoms, 12 k-points): from 18 s (bands at 5 k-points) to 2.9 min (bands at 320 k-points) on 16 vCPUs (AMD EPYC), summing to 8.0 min.", "BoltzTraP2, band interpolation and Boltzmann transport (78 atoms, 10 bands, 200 irreducible k-points): 7 s on 4 vCPUs (AMD EPYC).", "Together these used 2.1 vCPU-hours."]}}